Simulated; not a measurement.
{"formula": "SrAu2Ga", "space_group": "R-3m", "property": "orbital make-up of the electronic states", "method": {"name": "r²SCAN, with Löwdin's projections of the states", "program": "our DFT code", "known_error": "In our tests on 61 crystals, our DFT code and VASP agreed within 0.05 eV on a centre and 1 point on a share nine times in ten, but another choice of orbitals often changes a share by 10 to 60% of itself, and typically moves a centre by 0.1 eV, or by 0.3 for an early metal's d and 0.7 for a metal's p."}, "notes": ["Our DFT code projects the states on free atoms' orbitals, made orthogonal by Löwdin's method, and our own script averages over energy, so counts and shares are approximate.", "A shell's centre is the mean energy of the middle 80% of its filled states, over all its element's atoms, and its marks are the means around their 10% and 90% points. Its count includes its share of the bonds, so a formally empty shell has one too.", "Energies are from the Fermi level, and states are counted down to −12 eV, or −17 for Ga 4s and Ga 4p. A shell may have gaps between its marks, so its centre is a mean and needn't be a level. Weight in a distant band can pull a mark far out, and the centre too.", "Densities of states are of both spins, and are converged to about 5%, except beside narrow peaks and in dips. Those at the Fermi level are averaged over about 0.1 eV, so beside a steep edge they take in its tail.", "The rest of the states lies in shells that aren't named, such as most elements' outer s, or in no orbital, as between the atoms. Most metals' empty p shells aren't projected on, so their neighbours' counts and shares take in part of that weight.", "The empty d shell of Sr is projected on for the shares, and not for the counts.", "The d shell of Sr is wide enough to take in part of the neighbours' states, so its weight at the Fermi level can be too high.", "These states are calculated without spin–orbit coupling, which would split Au 5d."], "structure": {"cell": {"a": 4.509, "c": 16.16}, "sites": [["Sr", "3a", 0, 0, 0], ["Au", "6c", 0, 0, 0.2053], ["Ga", "3b", 0, 0, 0.5]], "relaxed_in": "r²SCAN", "starting_structure": "a calculated one from the Alexandria database"}, "values": {"filled_shells": {"Au 5d": {"electrons_per_atom": 9.7, "centre_eV": -4.87, "lower_mark_eV": -6.2, "upper_mark_eV": -3.7}, "Ga 4s": {"electrons_per_atom": 1.5, "centre_eV": -6.56, "lower_mark_eV": -9.1, "upper_mark_eV": -1.4}, "Ga 4p": {"electrons_per_atom": 2.7, "centre_eV": -3.11, "lower_mark_eV": -6.6, "upper_mark_eV": -0.3}}, "states_at_the_fermi_level_per_eV_per_atom": 0.4, "mean_states_per_eV_per_atom_in_ranges_from_the_fermi_level": {"−1.5 to 0 eV": 0.34, "−0.3 to 0 eV": 0.46, "0 to 0.3 eV": 0.4, "0 to 1.5 eV": 0.45}, "shares_at_the_fermi_level_percent": {"Ga 4p": 45, "Sr 4d": 20, "Au 5d": 10, "Ga 4s": 4, "the rest": 21}, "states_at_the_fermi_level_per_eV_per_atom_of_its_element": {"Sr 4d": 0.32, "Au 5d": 0.082, "Ga 4s": 0.066, "Ga 4p": 0.72}}, "ground_state": {"method": "r²SCAN", "program": "our DFT code", "energy_above_hull_meV_per_atom": 87, "magnetic_order": "none"}, "notes_on_the_results": {"notes": ["Within 1.5 eV of the Fermi level the density of states, per eV and atom and averaged over about 0.1 eV, is highest (0.51) at +1.35 eV. Within 1.5 eV of the Fermi level it is lowest (0.28) at −1.10 eV.", "The remaining notes are on the crystal's structure and ground state.", "Another structure of this formula, one from Alexandria in space group Pnma, lies 56 meV per atom below the crystal."]}, "run_times": {"this_property": ["Our DFT code, r²SCAN single point with density of states, 2 runs (4 atoms, 9×9×9 k-mesh, 17×17×17 k-mesh for the density of states): 34 to 61 s each on 4 vCPUs (Intel Xeon).", "Of these, the runs added for the analysis of the shells (methods run: r²SCAN) used 2.3 vCPU-minutes.", "Of these, the runs added for the analysis of the Fermi level (methods run: r²SCAN) used 4.1 vCPU-minutes.", "A calculation may also rest on runs that weren't added for it."]}}